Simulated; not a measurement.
{"formula": "C5H12ClN", "space_group": "P2_1/c", "property": "refractive index and optical absorption", "method": {"name": "r²SCAN+rVV10 by independent particles, moved to HSE06's gap, without excitons, local fields, phonons or spin–orbit coupling", "program": "dft", "known_error": "In our tests on three crystals of molecules or rare-gas atoms the refractive index was 6 to 9% too high, partly because their relaxed cells are denser than the measured ones."}, "notes": ["Local fields, which are strong in a molecule or a molecular ion, would lower the index most along its bonds, and can halve the birefringence.", "The onsets rest on HSE06's gap, which is too narrow in such crystals, and leave out excitons, which lower a real edge and so take back much of that error, or reverse it. In our two tests, that gap lay 0.3 and 0.4 eV above the measured edge of absorption.", "Coordinates of k are in the reciprocal axes of the conventional cell.", "The remaining notes are on the crystal's structure and ground state.", "In a crystal of molecules, the gap in r²SCAN+rVV10 was typically 35 to 45% narrower than by G₀W₀ in our tests."], "values": {"refractive_index_at_long_wavelengths": 1.64, "electronic_permittivity": 2.69, "refractive_index_at_589_nm": 1.67, "refractive_index_at_589_nm_by_polarisation": {"at 8° from a": 1.62, "nearly perpendicular to the ab plane": 1.65, "along b": 1.74}, "birefringence_at_long_wavelengths": 0.094, "birefringence_at_589_nm": 0.121, "abbe_number": 31, "onset_of_direct_absorption_at_1_per_μm_eV": 4.82, "onset_above_band_gap_eV": 0.01, "onset_of_direct_absorption_at_10_per_μm_eV": 4.86, "direct_absorption_at_589_nm_per_μm": 0, "efficiency_of_an_ideal_solar_cell_0.5_μm_thick_by_direct_absorption_percent": 0.0}, "structure": {"cell": {"a": 6.555, "b": 15.206, "c": 8.069, "beta": 124.29}, "sites": [["C", "4e", 0.1261, 0.1517, 0.3138], ["C", "4e", 0.2375, 0.5779, 0.4498], ["C", "4e", 0.2459, 0.6322, 0.1735], ["C", "4e", 0.3063, 0.0896, 0.4809], ["C", "4e", 0.3401, 0.7256, 0.1957], ["H", "4e", 0.1086, 0.616, 0.0162], ["H", "4e", 0.1345, 0.2184, 0.3683], ["H", "4e", 0.145, 0.5718, 0.5263], ["H", "4e", 0.1615, 0.1551, 0.197], ["H", "4e", 0.1975, 0.7259, 0.6588], ["H", "4e", 0.2785, 0.0881, 0.6023], ["H", "4e", 0.283, 0.0233, 0.421], ["H", "4e", 0.3978, 0.5853, 0.2352], ["H", "4e", 0.3994, 0.7356, 0.095], ["H", "4e", 0.4288, 0.5595, 0.5198], ["H", "4e", 0.4987, 0.7364, 0.349], ["H", "4e", 0.4954, 0.1111, 0.5436], ["N", "4e", 0.1292, 0.6202, 0.2833], ["Cl", "4e", 0.1386, 0.0976, 0.8701]], "relaxed_in": "r²SCAN+rVV10", "starting_structure": "a measured one from the Crystallography Open Database"}, "ground_state": {"method": "r²SCAN+rVV10", "program": "dft", "energy_above_hull_meV_per_atom": 145, "magnetic_order": "none"}, "notes_on_the_results": {"notes": ["Every transition is moved up by 0.99 eV, which makes the least direct gap 4.82 eV, as in HSE06. That is also its band gap, to within 0.02 eV.", "The transition across r²SCAN+rVV10's least direct gap, at a point near k = (0.47, 0, −0.4), is weak: its Kane energy 2|p|²/m is 0.52 eV, as a mean over polarisations. Several states lie at each end, and the Kane energy is summed over those at one end. The first transition at that point whose mean Kane energy is 1 eV or more lies 0.20 eV higher. But absorption is strong just above that gap, so the transition across the least direct gap doesn't describe the edge.", "The polarisations' onsets lie close together: their spread, from where one reaches 1 per μm to where all do, is 0.07 eV.", "Up to 12 eV, the mean ε₂, smoothed by 0.1 eV, has peaks of 3.7 at 5.1 eV, 1.6 at 7.1 eV and 1.7 at 8.8 eV.", "The remaining notes are on the crystal's structure and ground state.", "Its volume ends 5% smaller than in the measured structure from which it began. The calculation leaves out thermal and zero-point expansion."]}, "run_times": {"this_property": ["HSE06 single point with band energies (76 atoms, 10 k-points, bands at 8 k-points): 19 s on 32 vCPUs (AMD EPYC).", "r²SCAN+rVV10 single point with independent-particle optics (76 atoms, 24 k-points, 258 bands, k·p interpolation between the k-points): 37 s on 16 vCPUs (AMD EPYC).", "r²SCAN+rVV10 single point with independent-particle optics (76 atoms, 24 k-points, 1 k-point for the optics, 110 empty bands): 28 s on 16 vCPUs (AMD EPYC).", "Together these used 27 vCPU-minutes."]}}